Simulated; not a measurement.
{"material": "amorphous N₄₀Si₃₆W₂₄", "nominal_atomic_percent": {"N": 40.0, "Si": 36.0, "W": 24.0}, "how_its_cells_were_made": "The learned potential PET-MAD-S 1.6 cooled 6 melts of about 100 atoms (starting temperature 3100 to 3300 K) at 68 to 73 K/ps, with its pressure corrected to DFT's, to 45% of their starting temperature, and then to 300 K in a few ps. VASP, in r²SCAN at one k-point, without spin, then relaxed each glass's atoms and volume at 0 K. Springs keep nitrogen atoms from pairing while a cell is hot, so a real melt might lose that nitrogen as gas. So fast a quench leaves more disorder than a real glass has, and the composition may really crystallise or unmix. A quench can leave far fewer Si–N bonds than a sputtered film has.", "caution": "Some of these results are doubtful; see the notes after them.", "cells": 6, "density": {"method": "The volume that VASP's r²SCAN gave after the learned potential's quench.", "known_error": "Against 31 measured amorphous metals it was 3% high on average, and its root-mean-square error in a change was 9%.", "g_per_cm3": 7.63}, "resistivity": {"method": "Calculated by the Kubo–Greenwood formula, in r²SCAN without spin, by our plane-wave PAW DFT code, at 500 eV on a shifted 3×3×3 mesh. The formula's delta function is broadened to a half-width of 0.1 eV at 1/e of its height. The cells' conductivities are averaged over the axes and then over the cells. The structure is VASP's relaxed one, with no thermal motion, so the temperature enters only by the Fermi function. Spin–orbit coupling, localisation beyond the cell, and a real sample's impurities, voids and surfaces are left out.", "known_error": "Our check covered only alloys that are at least half metal, which this isn't. One paper's six films of Ta, W or Mo, with over half Si and N, came out at 0.4 to 1.1 of their measured values.", "numerical_tests": "In tests on other cells, a 4×4×4 mesh moved seven resistivities by −2 to +7%. In PBEsol, 200 atoms moved three glasses' by about 1%, and raised a better conductor's by 19%. Our own sum on VASP's matrix elements agreed within 3% in three cells, in r²SCAN and PBEsol.", "cautions": ["Some of these results are doubtful; see the notes after them."], "at_300_k_microohm_cm": 1300.0, "its_standard_error_over_the_cells": 200.0, "by_cell_microohm_cm": {"1": 1020.0, "2": 2150.0, "3": 909.0, "4": 1170.0, "5": 1890.0, "6": 1460.0}, "at_other_broadenings_microohm_cm": {"0.05 eV": 2190.0, "0.2 eV": 993.0, "0.4 eV": 731.0}, "notes_on_the_results": {"cautions": ["In cells 2, 3, 4, 5 and 6, the program found no broadening at which the conductivity is level at 300 K.", "Halving or doubling the broadening changes it by over a fifth, so it isn't converged."]}}, "thermal_conductivity": {"method": "The electrons' part is from the same Kubo–Greenwood sums, in r²SCAN without spin, by our plane-wave PAW DFT code. The vibrations' part is by the harmonic theory of Allen and Feldman, in r²SCAN without spin, by our plane-wave PAW DFT code. That relaxed the atoms of cells 1 and 2 again, and found the force constants by perturbation theory, at 500 eV and Γ with the levels smeared by 0.2 eV. They were interpolated to 4×4×4 wavevectors, and the theory's delta function was given a standard deviation of 1.2 meV. The structure is frozen at every temperature. Anharmonicity and the long free paths of sound waves are left out.", "known_error": "It failed our check on 17 totals from laboratories, with a root-mean-square error of the logarithm of 44%, against 42% for a guess from one resistivity for all. Without one paper's three Fe–Sn films, whose values are indirect, those are 27 and 39%. No alloy so poor in metal was among them. The electrons' part has the resistivity's error. In five non-magnetic glasses the vibrations' part was 0.4 to 0.8 of what the measured total leaves after the Wiedemann–Franz law. Only room temperature was compared.", "cautions": ["Some of these results are doubtful; see the notes after them."], "total_at_300_k_w_per_m_k": 1.07, "electrons_part_at_300_k_w_per_m_k": 0.561, "their_lorenz_number_v2_per_k2": 2.43e-08, "vibrations_part_at_300_k_w_per_m_k": 0.5, "total_by_temperature_w_per_m_k": {"100 K": 0.466, "150 K": 0.646, "200 K": 0.797, "250 K": 0.934, "300 K": 1.07, "400 K": 1.33, "500 K": 1.6, "600 K": 1.89}, "notes_on_the_results": {"cautions": ["Halving or doubling the broadening changes the electrons' part by over a fifth, so it isn't converged."]}}, "thermopower": {"method": "The same Kubo–Greenwood sums, in r²SCAN without spin, by our plane-wave PAW DFT code.", "known_error": "It isn't converged in the mesh or the broadening, and halving or doubling that flipped its sign in about a third of 270 alloys. In three papers' nine glasses, eight of them based on Ca or Ga, its sign was right, and its root-mean-square error was 4 µV/K, against 6 for guessing zero. It didn't follow their changes with composition.", "at_300_k_microvolt_per_k": 20.6, "its_standard_error_over_the_cells": 9.0, "at_other_broadenings_microvolt_per_k": {"0.05 eV": 27.3, "0.2 eV": 4.9}}, "density_of_states": {"method": "Our sums over the same levels, in r²SCAN without spin, by our plane-wave PAW DFT code, each broadened by exp(−x²/s²) with s = 0.15 eV, and counting both spins.", "known_error": "It wasn't checked against measurements. A measured Sommerfeld coefficient is larger than the bare one, by the electrons' coupling to vibrations and spins.", "at_the_fermi_level_per_ev_and_atom": 0.18, "bare_sommerfeld_coefficient_mj_per_k2_and_mole_of_atoms": 0.42, "by_depth_below_the_fermi_level_per_ev_and_atom": {"0.5 eV": 0.26, "1 eV": 0.31, "1.5 eV": 0.37, "2 eV": 0.42, "2.5 eV": 0.48, "3 eV": 0.51, "3.5 eV": 0.48, "4 eV": 0.48, "4.5 eV": 0.51, "5 eV": 0.48, "5.5 eV": 0.48, "6 eV": 0.49, "6.5 eV": 0.44, "7 eV": 0.41, "7.5 eV": 0.37, "8 eV": 0.28}}, "thermodynamics": {"method": "Our harmonic sums over the modes of cells 1 and 2, in r²SCAN without spin, by our plane-wave PAW DFT code, at constant volume and with no part for electrons or spins.", "known_error": "They weren't checked against measurements. They leave out anharmonicity, expansion, the glass transition and the configurational entropy.", "heat_capacity_j_per_g_k": {"100 K": 0.117, "150 K": 0.178, "200 K": 0.226, "250 K": 0.264, "300 K": 0.294, "400 K": 0.334, "500 K": 0.358, "600 K": 0.374}, "vibrational_entropy_at_300_k_j_per_k_and_mole_of_atoms": 17.8, "zero_point_energy_mev_per_atom": 78.9}, "notes_on_the_results": {"caution": ["Some or all of this alloy's cells have partly unmixed, into domains about as wide as a cell. So the values can depend on the cell's size, and needn't be a uniform glass's."]}, "run_times": ["r²SCAN ground state and Kubo–Greenwood sums in our DFT code, 6 runs (100 atoms): 76 to 125 s each on 16 vCPUs (AMD EPYC, Intel Xeon).", "r²SCAN relaxation, perturbation theory and Allen–Feldman sums in our DFT code, 2 runs (100 atoms): 335 to 341 s each on 16 vCPUs (AMD EPYC)."]}